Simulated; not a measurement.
{"formula": "Na3PmTb2Te6", "space_group": "C2/m", "property": "effective masses", "method": {"name": "r²SCAN+rVV10 without spin–orbit coupling or phonons, as the bare bands' conductivity masses, averaged over each edge's carriers at 300 K", "program": "Our DFT code and BoltzTraP2 26.3.1", "known_error": "We have no test with 4f electrons in the core, and in our tests against HSE06 with spin–orbit coupling, r²SCAN's mean masses were 8% off for the electrons of 12 semiconductors and 13% off for the holes of nine, which were mostly too light."}, "notes": ["A carrier's mass is the harmonic mean over directions.", "The distance to the next band is the least at one k-point, among the states within 0.1 eV of the edge.", "Spin–orbit coupling on its heavy atoms can change the masses markedly.", "Real 4f levels, which are left out, can lie within the gap, and then take the place of a band edge.", "Spin–orbit coupling splits a degenerate valence top, and can make the holes' density-of-states mass lighter.", "Coordinates of k are in the reciprocal axes of the conventional cell.", "The remaining notes are on the crystal's structure and ground state.", "Pm and Tb are calculated as trivalent, with their 4f electrons held in the core, so those moments and levels are left out. Their PAW files are pslibrary's, regenerated with an added f projector that was set by agreement with VASP.", "The gap in r²SCAN+rVV10 is typically 20 to 30% too narrow, by our tests.", "With spin–orbit coupling a gap in r²SCAN+rVV10 is usually too narrow, so it needn't be nearer the real one than the gap without.", "The ground state's values with spin–orbit coupling are our DFT code's without it, plus the changes that VASP finds in r²SCAN, since our DFT code can't add it with our PAW files that hold 4f electrons in the core."], "caution": "The crystal's structure or ground state is in some doubt; see the notes after the results.", "structure": {"cell": {"a": 7.676, "b": 13.294, "c": 7.858, "beta": 109}, "sites": [["Na", "2a", 0, 0, 0], ["Na", "4g", 0, 0.3351, 0], ["Pm", "2d", 0, 0.5, 0.5], ["Tb", "4h", 0, 0.1669, 0.5], ["Te", "4i", 0.2408, 0, 0.738], ["Te", "8j", 0.2487, 0.3308, 0.7381]], "relaxed_in": "r²SCAN+rVV10", "starting_structure": "a calculated one from the Alexandria database"}, "values": {"electron_mass_mₑ": 0.44, "electron_masses_by_direction_mₑ": {"along b": 0.39, "along a": 0.39, "normal to the ab plane": 0.6}, "electron_density_of_states_mass_mₑ": 1.2, "effective_density_of_conduction_states_at_300_K_per_cm3": 3.3e+19, "conduction_bottom_at": "zone-boundary point k = (0, 1, 0)", "distance_to_the_next_conduction_band_eV": 0.32, "hole_mass_mₑ": 0.53, "hole_masses_by_direction_mₑ": {"along a": 0.39, "along b": 0.39, "normal to the ab plane": 2.2}, "hole_density_of_states_mass_mₑ": 1.1, "effective_density_of_valence_states_at_300_K_per_cm3": 2.7e+19, "valence_top_at": "Γ", "distance_to_the_next_valence_band_eV": 0.0}, "ground_state": {"method": "r²SCAN+rVV10", "program": "our DFT code", "energy_above_hull_meV_per_atom": 1, "magnetic_order_without_4f_moments": "none"}, "notes_on_the_results": {"notes": ["Two bands meet at the valence top, to within 5 meV.", "The remaining notes are on the crystal's structure and ground state.", "The ground state's band edges weren't searched for again with spin–orbit coupling, so its gap with that may be too wide."]}, "run_times": {"this_property": ["Our DFT code, r²SCAN+rVV10 single point with band energies, 6 runs (12 atoms, 3×3×3 k-mesh): from 9 s (bands at 52 k-points) to 30 s (bands at 320 k-points) on 16 vCPUs (Intel Xeon), summing to 2.0 min.", "BoltzTraP2, band interpolation and Boltzmann transport (12 atoms, 6 bands, 766 irreducible k-points): 32 s on 4 vCPUs (AMD EPYC).", "Together these used 35 vCPU-minutes."]}}